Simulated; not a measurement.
{"formula": "LaY2As2", "space_group": "P4/mbm", "property": "Bader charges", "method": {"name": "r²SCAN+rVV10, with Bader's analysis of the density", "program": "our DFT code", "known_error": "In our tests on over 100 crystals, our DFT code's and VASP's mean charges of an element differed by 0.01 e in the median, and by about 0.3 e at most, in perchlorates, where our DFT code's match a calculation with all the electrons."}, "notes": ["A Bader charge is not an oxidation state: in a salt it's usually smaller, and in an alloy it also counts how the atoms share the space.", "Our own script averages the atoms' charges, and gives any maximum of the density on a bond between two like atoms of a non-metal or metalloid to those atoms."], "caution": "Some of these results are doubtful; see the notes after them.", "values": {"mean_charges_e": null}, "structure": {"cell": {"a": 8.029, "c": 3.889}, "sites": [["La", "2a", 0, 0, 0], ["Y", "4h", 0.1526, 0.6526, 0.5], ["As", "4g", 0.3529, 0.8529, 0]], "relaxed_in": "r²SCAN+rVV10", "starting_structure": "a calculated one from the Alexandria database"}, "ground_state": {"method": "r²SCAN+rVV10", "program": "our DFT code", "energy_above_hull_meV_per_atom": 120, "magnetic_order": "antiferromagnetic"}, "notes_on_the_results": {"notes": ["A run for this analysis departs from the ground state's: a moment differs by 0.17 μB. So one of the two isn't converged, or they are in different states. For that reason its figures, which follow, don't count as the crystal's values.", "Bader charges, in e, as each element's mean: La +0.66, Y +1.55 and As −1.88.", "The atoms' regions have mean volumes, in Å³, of: La 28.7, Y 17.5 and As 30.9.", "The remaining notes are on the crystal's structure and ground state.", "Only some starts reach its moments, and DFT often gives such a metal moments that the real one lacks, so this one's may not be real."]}, "run_times": {"this_property": ["Our DFT code, r²SCAN+rVV10 single point with Bader charges, 2 runs (20 atoms, 180 k-points, spin-polarised): 71 s to 1.8 min each on 16 vCPUs."]}}